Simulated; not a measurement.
{"formula": "CaFeOS", "space_group": "P6_3mc", "property": "magnetic ordering temperature, exchange couplings and magnons", "method": {"name": "r²SCAN fit to collinear orders' energies, with a classical Monte Carlo", "program": "The DFT code and UppASD 6.0.2", "known_error": "On insulators in our tests, it came within a quarter of the measured ordering temperature for 8 of 17, and was mostly too high."}, "notes": ["Those differ slightly, which adds to the error of any difference between the runs, and can by itself fail a check.", "These values belong to the calculated collinear order, which may well not be the real one, and another order would have others.", "The couplings are from the energies of collinear orders, with the relaxed crystal held. 13 runs were made, in cells of up to 32 atoms. The k-meshes have 36 to 192 points. The order's distortion, which is averaged out of the structure, is left out of these runs too. It lowers the calculated order, so the model can understate that order's stability and its ordering temperature.", "The model leaves out anisotropy, which can hold a collinear order against a small gain.", "The Curie–Weiss temperature is much rougher than an ordering temperature, and can have the wrong sign where couplings compete.", "A coupling's neighbours are the number of such pairs that an atom of its first site has, on average.", "With the same couplings, quantum spins S would have mean-field and Curie–Weiss temperatures (S + 1)/S times as large as these classical ones.", "For Cr, Mn, Fe and Ni, r²SCAN's couplings are about 1.2 to 2.2 times too strong (judging by Alaei et al., arXiv:2504.15764). Classical spins order too low, which partly hides that in the temperature.", "The remaining notes are on the crystal's structure and ground state.", "r²SCAN can choose the wrong magnetic order, or give one to a crystal that really has none.", "r²SCAN puts the magnetic metals Cr, Fe and Co too low in energy beside many of their compounds, so this crystal's energy above the hull may be too high."], "caution": "Some of these results are doubtful; see the notes after them.", "values": {"neel_temperature_K": null, "mean_field_temperature_K": null, "curie_weiss_temperature_K": -268, "model_keeps_the_order": false, "magnon_bandwidth_meV": null, "mean_spins_with_what_they_induce_μB": {"Fe": 4.0}, "chief_couplings": [{"pair": "Fe–Fe", "distance_Å": 3.75, "neighbours": 6, "spins": "67% opposed", "J_meV": -12.5}, {"pair": "Fe–Fe", "distance_Å": 6.72, "neighbours": 12, "spins": "33% opposed", "J_meV": 0.47}]}, "structure": {"cell": {"a": 3.753, "c": 11.154}, "sites": [["Ca", "2b", "1/3", "2/3", 0], ["Fe", "2a", 0, 0, 0.2342], ["O", "2a", 0, 0, 0.0678], ["S", "2b", "1/3", "2/3", 0.3164]], "relaxed_in": "r²SCAN", "starting_structure": "a measured one from the Crystallography Open Database"}, "ground_state": {"method": "r²SCAN", "program": "dft", "energy_above_hull_meV_per_atom": 44, "magnetic_order": "antiferromagnetic"}, "notes_on_the_results": {"notes": ["They are fitted to E = −Σ J e·e over pairs of unit vectors, so a positive J favours parallel spins. There are 5 couplings, out to 7.5 Å, which take in those of longer bonds. Of the couplings, 3 are too small to tell from none, and taken as none. The fit misses the energies by 0.90 meV per spin, where those energies span 54 meV per spin. So large a misfit could hide weak couplings that matter, so the results are rough.", "All of one atom's couplings add up to: Fe +26.9 meV. In such a sum each counts as positive where it favours this order. In the model, parallel spins lie 48 meV per spin above this order, with the structure held.", "Cooled in UppASD, the model ends in a spiral or canted state, 6.7 meV per spin below this order. That gain is 33.3% of the cooled state's energy. In that state the Fe–Fe pairs at 3.75 Å that are parallel in this order have a mean cosine of −0.50, and the Fe–Fe pairs at 3.75 Å that are opposed in this order have a mean cosine of −0.50.", "In a classical Monte Carlo (UppASD) the cooled state orders at 71 K, against 156 K in mean field. Since that state isn't the collinear order that was calculated, neither of its temperatures is given as a value.", "The remaining notes are on the crystal's structure and ground state.", "In its magnetic order, a distortion shifts atoms by up to 0.08 Å, which is averaged out in the structure that is given.", "Without a U, the gap in r²SCAN of a compound with moments on an open d shell can be several times too narrow."]}, "run_times": {"this_property": ["r²SCAN single point, 4 runs (16 atoms, spin-polarised): from 32 s (72 k-points) to 57 s (80 k-points) on 4 vCPUs, summing to 2.7 min.", "r²SCAN single point, 7 runs (spin-polarised): from 13 s (16 atoms, 80 k-points) to 37 s (32 atoms, 36 k-points) on 16 vCPUs (AMD EPYC), summing to 2.8 min.", "r²SCAN single point, 2 runs (8 atoms, 192 k-points, spin-polarised): 20 to 28 s each on 4 vCPUs.", "UppASD, classical Heisenberg Monte Carlo temperature scan with the model's ground state (4 spins and 36 couplings per cell, supercells of some thousands of spins): 29 s on 16 vCPUs (AMD EPYC).", "Together these used 67 vCPU-minutes."]}}